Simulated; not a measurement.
{"title": "CF₃• taking H from (*C)₃SiH, on 4H-SiC(0001), with one H on each top Si atom", "sort": "abstraction by a radical", "process": "chemical etching, by neutral molecules or atoms in a vacuum, with no ions, light or solvent", "equation": "(*C)₃SiH + CF₃(g) → (*C)₃Si• + CHF₃(g)", "notation": "A star marks an atom that is bound to the rest of the solid, a dot a dangling bond, and (g) one molecule or atom in the gas.", "surface": "4H-SiC(0001), with one H on each top Si atom.", "molecules": ["CF₃, trifluoromethyl radical"], "series": [{"series": "A radical takes an atom from the surface (the surface: 4H-SiC(0001), with one H on each top Si atom; the site: 1; the bond: to H; the atom's end groups: H; the atom's bonds to the solid: 3)", "what_changes": "the etchant", "here": "CF₃"}, {"series": "A radical takes an atom from the surface (the etchant: CF₃; the atom's end groups: H; the atom's bonds to the solid: 3; the kind of bond: an end group's)", "what_changes": "the surface and its site", "here": "4H-SiC(0001), with one H on each top Si atom; site 1; (*C)₃SiH; bond to H"}], "method": {"slab": "The slab was cut from the bulk crystal, with 4 bilayers and an H-capped back. The lowest bilayer and its H are held. For this record DFT relaxed all but the 36 held atoms of the slab's 120 (Si₄₈C₄₈H₂₄), in a periodic cell of 10.65 by 10.65 Å at 120° (0.98 nm²) that is 27.5 Å high. The cell's sides and the held atoms' places were set beforehand, with our DFT code, another plane-wave PAW code.", "dft": "Plane-wave PAW DFT in VASP 6.6.1, with a cutoff of 500 eV, the Γ point alone, Gaussian smearing of 0.01 eV and a dipole correction. Each gas is one molecule in a box, at the same cutoff. The PAW datasets are VASP's C_GW_new, F_GW_new, H_GW and Si, whose projectors are applied in real space on slabs. Structures were converged on r²SCAN+rVV10's own forces, to 0.03 eV/Å unless a doubt says otherwise, by our optimiser, in which a learned potential only chooses the next point. Each energy is then a single point from a fresh start, with its total moment held at a whole number. Where a closed shell on a slab had orbitals that polarise easily, or a narrow gap, a start with opposed moments was tried too, and a triplet if that won, if the gap was narrow or, in r²SCAN+rVV10, if one atom had filled and empty levels close together. A molecule with a small gap was tried at other total moments. Other methods began from r²SCAN+rVV10's moments, and on a slab kept an open shell's total. The lowest state is given, and that search can miss a lower one. The values in HSE06-D3(BJ), rev-vdW-DF2 and RPBE are such single points on r²SCAN+rVV10's structures, and not those methods' own minima or saddles. RPBE has no dispersion term, so can put a state that dispersion binds, as it does a large adsorbed molecule, far too high. Short launches in RPBE start each run, seed its spins, and print the charges of r²SCAN+rVV10's orbitals, which they then hold still. Their energies and forces, of which VASP can warn, aren't used. HSE06's exact exchange is on VASP's coarser grid (PRECFOCK = Fast), which by an estimate puts about 1% of such cases off by 0.02 to 0.05 eV, or over 10% of a small value.", "search": "Paths were searched with the potential PET-MAD (PET-MAD-S 1.6, learned from r²SCAN without spin), with D3(BJ) added. From 1 choice of reacting atoms it relaxed 80 poses with the bonds half made, tried to climb from 8 of them to saddles, and drove the bonds from 10 other starts, and found 10 paths, repeats included. 2 of the lowest paths were then tried in DFT. The record gives one that runs downhill from the gas if there is one, and otherwise the lowest, preferring those without side reactions. Each saddle has a negative curvature in DFT, and was followed down on both sides. A lower path, or another reaction altogether, may exist. Any barrier between the gas and the path's start wasn't searched for in DFT. Beside those counts, a second search from 28 new starts, with another learned potential, offered DFT one further path. The lowest product was also sought by a second search, from new starts.", "clusters": "A value “on a cluster” is the slab's in HSE06-D3(BJ), plus the named method's less HSE06-D3(BJ)'s on C4H10F3Si, which is cut from each structure around the reacting atoms, with H on its 9 cut bonds. A gas is its own cluster. Those runs are PySCF's, all-electron and scalar-relativistic (X2C), with density fitting and no counterpoise correction. The functionals are in x2c-TZVPPall with added diffuse functions, and the VV10 and rVV10 terms are evaluated on densities that were converged without them. CCSD(T) is on restricted Hartree–Fock orbitals in x2c-TZVPPall, with a frozen core, and without the empty natural orbitals that MP2 and HSE06 hardly fill. MP2 adds those orbitals and the step to x2c-QZVPPall with diffuse functions, without extrapolating. Whatever the cluster leaves out, such as most of a molecule's binding by dispersion, stays the hybrid's. As a test of the cut, the change from r²SCAN+rVV10 to HSE06-D3(BJ) in the barrier differs by 0.00 eV between cluster and slab, or 0% of that value. In six steps of deposition, ωB97M-V's values on a cluster lay a mean 0.07 eV (6%) from its values on the whole slab in our DFT code, mostly binding more, and 0.19 eV (25%) for one adsorption.", "zero_point_terms": "They are harmonic, from the vibrations of 9 atoms at and around the reacting bonds, with all the others held. DFT's are from central differences of 0.03 Å, which soften the turning of an X–H, so that a free H₂'s or HF's reads up to about 200i cm⁻¹. "}, "known_errors": ["For five abstractions of H from silanes and germane by H or Br atoms in the gas, whose measured activation energies are 0.03 to 0.22 eV, r²SCAN+rVV10 and HSE06-D3(BJ) gave no barrier, and CCSD(T) on r²SCAN+rVV10's paths was 67% too low, so all missed our mark. These checks, and any counts of repeated searches, are from calculations in our DFT code, another code. The quickest 26 of 28 steps that were searched afresh in both codes had the same sort of outcome, though in one a search found only a part of the path. Their r²SCAN+rVV10 barriers and other energies differed by a mean 0.018 eV (under 2%), and by at most 0.05 eV but for two reaction energies (0.13 and 0.28 eV), whose searches probably found different products. The other 2 weren't compared.", "In a random 44 steps with a whole barrier, a harder search from another seed moved that by a mean 0.04 eV (3%), and lowered no highest saddle by over 0.05 eV, but in two it found only a barrier 0.3 or 0.5 eV (5 or 48%) higher. Of eight with a partial or stray path, it lowered one by 1.05 eV (75% of those barriers' mean). Of 11 with no barrier, it gave a saddle in one. ", "Energies are electronic ones, extrapolated to no smearing, with no zero-point, thermal or entropy terms and no spin–orbit coupling. They hold for this slab and coverage, and the slab's size wasn't varied for this case."], "doubts": ["Semilocal DFT spreads an unpaired electron too widely, which usually lowers a radical's barriers, and can remove them."], "reacting_bonds": {"mechanism_searched": "The radical takes H from Si, and leaves with it.", "site_and_mechanism": "directly", "bonds_to_form": ["C121–H109"], "bonds_to_break": ["Si85–H109"]}, "outcome": "One saddle was found on the path.", "values": [{"quantity": "barrier", "definition": "The energy of the saddle less that of intermediate 1.", "eV": {"r²SCAN+rVV10": 0.13, "CCSD(T) on a cluster": 0.29, "HSE06-D3(BJ)": 0.14, "rev-vdW-DF2": 0.03, "RPBE": 0.12, "ωB97M-V on a cluster": 0.24}, "agreement": "The slab's 3 methods with dispersion span 0.11 eV, or 85% of r²SCAN+rVV10's value.", "zero_point_term_to_add_eV": {"r²SCAN+rVV10": -0.09}}, {"quantity": "saddle's energy from the gas", "definition": "The energy of the saddle less that of the reactants apart. It's negative where the saddle lies below the gas's level.", "eV": {"r²SCAN+rVV10": -0.04, "CCSD(T) on a cluster": 0.15, "HSE06-D3(BJ)": -0.02, "rev-vdW-DF2": -0.13, "RPBE": 0.21, "ωB97M-V on a cluster": 0.09}, "agreement": "The slab's 3 methods with dispersion agree on the sign, and span 0.11 eV. RPBE, without dispersion, has the opposite sign to r²SCAN+rVV10. CCSD(T) on a cluster has the opposite sign to r²SCAN+rVV10. ωB97M-V on a cluster has the opposite sign to r²SCAN+rVV10.", "zero_point_term_to_add_eV": {"r²SCAN+rVV10": -0.08}}, {"quantity": "reverse barrier", "definition": "The energy of the saddle less that of the path's end.", "eV": {"r²SCAN+rVV10": 0.8, "CCSD(T) on a cluster": 0.99, "HSE06-D3(BJ)": 0.86, "rev-vdW-DF2": 0.79, "RPBE": 0.99, "ωB97M-V on a cluster": 0.87}, "agreement": "The slab's 3 methods with dispersion span 0.07 eV, or 9% of r²SCAN+rVV10's value.", "zero_point_term_to_add_eV": {"r²SCAN+rVV10": -0.2}}, {"quantity": "largest rise", "definition": "Each method's own largest rise from one state to a later one, between the reactants and the products, among the states that it calculated. In r²SCAN+rVV10 it's from the path's end to the products apart.", "eV": {"r²SCAN+rVV10": 0.15, "CCSD(T) on a cluster": 0.29, "HSE06-D3(BJ)": 0.17, "rev-vdW-DF2": 0.15, "RPBE": 0.21, "ωB97M-V on a cluster": 0.24}, "agreement": "The slab's 3 methods with dispersion span 0.02 eV, or 13% of r²SCAN+rVV10's value.", "zero_point_term_to_add_eV": {"r²SCAN+rVV10": -0.01}}, {"quantity": "adsorption energy", "definition": "The energy of intermediate 1 less that of the reactants apart. It's negative where the gas binds, before it reacts. Only places near the reacting sites were searched.", "eV": {"r²SCAN+rVV10": -0.17, "CCSD(T) on a cluster": -0.14, "HSE06-D3(BJ)": -0.16, "rev-vdW-DF2": -0.16, "RPBE": 0.09, "ωB97M-V on a cluster": -0.15}, "agreement": "The slab's 3 methods with dispersion agree on the sign, and span 0.01 eV, or 6% of r²SCAN+rVV10's value. RPBE, without dispersion, has the opposite sign to r²SCAN+rVV10.", "zero_point_term_to_add_eV": {"r²SCAN+rVV10": 0.01}}, {"quantity": "reaction energy", "definition": "The energy of the products apart less that of the reactants apart. It's negative where the step releases energy. The surface after was relaxed from this path's end, and may not be in its lowest form.", "eV": {"r²SCAN+rVV10": -0.69, "CCSD(T) on a cluster": -0.71, "HSE06-D3(BJ)": -0.71, "rev-vdW-DF2": -0.76, "RPBE": -0.8, "ωB97M-V on a cluster": -0.66}, "agreement": "The slab's 3 methods with dispersion agree on the sign, and span 0.07 eV, or 10% of r²SCAN+rVV10's value. RPBE, without dispersion, has the same sign as r²SCAN+rVV10.", "zero_point_term_to_add_eV": {"r²SCAN+rVV10": 0.11}}, {"quantity": "reaction energy before anything leaves", "definition": "The energy of the path's end less that of the reactants apart.", "eV": {"r²SCAN+rVV10": -0.84, "CCSD(T) on a cluster": -0.84, "HSE06-D3(BJ)": -0.88, "rev-vdW-DF2": -0.92, "RPBE": -0.78, "ωB97M-V on a cluster": -0.78}, "agreement": "The slab's 3 methods with dispersion agree on the sign, and span 0.08 eV, or 10% of r²SCAN+rVV10's value. RPBE, without dispersion, has the same sign as r²SCAN+rVV10.", "zero_point_term_to_add_eV": {"r²SCAN+rVV10": 0.12}}, {"quantity": "desorption energy of what leaves", "definition": "The energy of the products apart less that of the path's end. It includes the surface's relaxation afterwards, and no barrier to it was searched for.", "eV": {"r²SCAN+rVV10": 0.15, "CCSD(T) on a cluster": 0.13, "HSE06-D3(BJ)": 0.17, "rev-vdW-DF2": 0.15, "RPBE": -0.02, "ωB97M-V on a cluster": 0.12}, "agreement": "The slab's 3 methods with dispersion agree on the sign, and span 0.02 eV, or 13% of r²SCAN+rVV10's value.", "zero_point_term_to_add_eV": {"r²SCAN+rVV10": -0.01}}], "rate_constants": {"about": "log₁₀ of rates in s⁻¹ over one saddle at one site, by harmonic transition-state theory. Each takes its method's energies, and r²SCAN+rVV10's quantum vibrations of the atoms that the zero-point terms cover, with those under 50 cm⁻¹ raised to that. The spread is that of the methods with dispersion. It isn't the whole error, since tunnelling, other paths, anharmonic motion and the other atoms' entropy are left out. None is given where a barrier is too low for the theory, or from a molecule that the method binds by under 3kT. They haven't been checked against measurements, and aren't rates of growth or etching.", "tables": [{"of": "From the gas over the saddle. It's for a free site and an ideal gas at 1 Torr, and holds while adsorbed molecules mostly desorb again. None is given where they would mostly fill the site.", "rates": [{"celsius": 25, "log10_per_second": {"r²SCAN+rVV10": 3.5, "CCSD(T) on a cluster": 0.3, "HSE06-D3(BJ)": 3.1, "rev-vdW-DF2": null, "RPBE": -0.8, "ωB97M-V on a cluster": 1.3}}, {"celsius": 250, "log10_per_second": {"r²SCAN+rVV10": 3.1, "CCSD(T) on a cluster": 1.3, "HSE06-D3(BJ)": 2.9, "rev-vdW-DF2": 3.9, "RPBE": 0.7, "ωB97M-V on a cluster": 1.8}, "spread_in_decades": 2.6}, {"celsius": 600, "log10_per_second": {"r²SCAN+rVV10": 3.1, "CCSD(T) on a cluster": 2.0, "HSE06-D3(BJ)": 3.0, "rev-vdW-DF2": 3.6, "RPBE": 1.7, "ωB97M-V on a cluster": 2.4}, "spread_in_decades": 1.6}]}, {"of": "From intermediate 1 over the saddle. The molecule can desorb instead, so this doesn't rank gases by how readily they react.", "rates": [{"celsius": 25, "log10_per_second": {"r²SCAN+rVV10": 11.4, "CCSD(T) on a cluster": 8.8, "HSE06-D3(BJ)": 11.4, "rev-vdW-DF2": null, "RPBE": null, "ωB97M-V on a cluster": 9.6}}, {"celsius": 250, "log10_per_second": {"r²SCAN+rVV10": 11.8, "CCSD(T) on a cluster": null, "HSE06-D3(BJ)": 11.8, "rev-vdW-DF2": null, "RPBE": null, "ωB97M-V on a cluster": 10.8}}]}, {"of": "Backwards from the path's end over the saddle. The molecule can desorb instead, so this doesn't rank gases by how readily they react.", "rates": [{"celsius": 25, "log10_per_second": {"r²SCAN+rVV10": 2.0, "CCSD(T) on a cluster": -1.2, "HSE06-D3(BJ)": 0.9, "rev-vdW-DF2": 2.1, "RPBE": null, "ωB97M-V on a cluster": 0.7}, "spread_in_decades": 3.3}, {"celsius": 250, "log10_per_second": {"r²SCAN+rVV10": 6.5, "CCSD(T) on a cluster": null, "HSE06-D3(BJ)": 5.8, "rev-vdW-DF2": 6.5, "RPBE": null, "ωB97M-V on a cluster": null}}]}]}, "notes": ["Where two minima follow each other on the path, the saddle between them wasn't located. They can differ in conformation or in bonding.", "A separate search over sites and conformers found no product of this equation alone that lies more than 0.05 eV below this path's.", "In the potential, 10 of the 10 paths that were found reached the product with no saddle."], "states": {"about": "All of these are r²SCAN+rVV10's, unless a key names another method. An atom's number is its place in the cell, and a bonded neighbour is any atom within about 1.3 times the sum of the covalent radii, which at a saddle can be a mere contact. Energies count from the surface before the step, with any arriving gas far away. An imaginary wavenumber is from DFT's curvature along a direction that the optimiser's model gave, so its size is roughly a lower limit. Stiff vibrations are the harmonic ones above 1300 cm⁻¹, of the atoms around the reacting bonds alone. An atom's moment is that within its Voronoi cell. A slab's gap and edges are those of the whole thin slab at its k-points, surface states and underside included, so they aren't the material's own. Where a molecule has no bound empty level, its LUMO is a state of its box. The dipole is the whole cell's, and is positive where its positive end is on top. Bader's charges are from VASP's smooth valence density, in basins that critic2 found, and in tests lay up to 0.23 e from those of our DFT code (about 6% of Si's, and 10% of H's). ", "in_order": [{"state": "the surface before the step", "is": "a minimum", "lengths_Å": {"Si85–H109": 1.49}, "stiff_vibrations_per_cm": [2177], "bonded_neighbours_Å": {"Si85": "H109 1.49, C82 1.88, C83 1.88, C73 1.88", "H109": "Si85 1.49"}, "bader_charges_e": {"Si85": 2.73, "H109": -0.65}, "gap_eV": {"r²SCAN+rVV10": 2.84, "HSE06-D3(BJ)": 3.44}, "band_edges_from_the_vacuum_eV": {"r²SCAN+rVV10": {"highest_filled": -6.13, "lowest_empty": -3.29}, "HSE06-D3(BJ)": {"highest_filled": -6.51, "lowest_empty": -3.07}}, "dipole_e_Å": -1.04}, {"state": "the arriving gas", "is": "a molecule of CF₃", "bonded_neighbours_Å": {"C121": "F122 1.32, F123 1.32, F124 1.32"}, "bader_charges_e": {"C121": 1.97}, "moments_muB": {"molecule": 1.0, "C121": 0.73}, "homo_lumo_gap_eV": {"r²SCAN+rVV10": 3.85, "HSE06-D3(BJ)": 4.78}}, {"state": "the path's start", "is": "a minimum", "energy_eV": -0.13, "lengths_Å": {"C121–H109": 2.67, "Si85–H109": 1.49}}, {"state": "intermediate 1", "is": "a minimum", "energy_eV": -0.17, "lengths_Å": {"C121–H109": 2.76, "Si85–H109": 1.49}, "stiff_vibrations_per_cm": [2182], "bonded_neighbours_Å": {"Si85": "H109 1.49, C83 1.88, C73 1.88, C82 1.88", "H109": "Si85 1.49", "C121": "F123 1.32, F122 1.32, F124 1.32"}, "bader_charges_e": {"Si85": 2.73, "H109": -0.65, "C121": 1.97}, "moments_muB": {"cell": 1.0, "C121": 0.69}, "gap_eV": {"r²SCAN+rVV10": 2.83, "HSE06-D3(BJ)": 3.43}, "dipole_e_Å": -1.1}, {"state": "the saddle", "is": "a saddle", "energy_eV": -0.04, "lengths_Å": {"C121–H109": 1.67, "Si85–H109": 1.6}, "angles_deg": {"Si85–H109–C121": 179}, "imaginary_wavenumber_per_cm": 387, "bonded_neighbours_Å": {"Si85": "H109 1.60, C83 1.88, C82 1.88, C73 1.88", "H109": "Si85 1.60", "C121": "F123 1.33, F122 1.33, F124 1.33"}, "bader_charges_e": {"Si85": 2.6, "H109": -0.47, "C121": 1.91}, "moments_muB": {"cell": 1.0, "C121": 0.48, "Si85": 0.12, "H109": 0.12}, "gap_eV": {"r²SCAN+rVV10": 1.95, "HSE06-D3(BJ)": 2.72}, "dipole_e_Å": -1.18}, {"state": "the path's end", "is": "a minimum", "energy_eV": -0.84, "lengths_Å": {"C121–H109": 1.1, "Si85–H109": 2.84}, "stiff_vibrations_per_cm": [1375, 1375, 3010], "bonded_neighbours_Å": {"Si85": "C83 1.88, C73 1.88, C82 1.88", "H109": "C121 1.10", "C121": "H109 1.10, F122 1.34, F124 1.34, F123 1.34"}, "bader_charges_e": {"Si85": 2.07, "H109": 0.13, "C121": 1.85}, "moments_muB": {"cell": 1.0, "Si85": 0.55, "H109": 0.11}, "gap_eV": {"r²SCAN+rVV10": 1.73, "HSE06-D3(BJ)": 2.2}, "dipole_e_Å": -1.35}, {"state": "the surface after the step", "is": "a minimum", "bonded_neighbours_Å": {"Si85": "C73 1.88, C83 1.88, C82 1.88"}, "bader_charges_e": {"Si85": 2.06}, "moments_muB": {"cell": 1.0, "Si85": 0.64}, "gap_eV": {"r²SCAN+rVV10": 1.73, "HSE06-D3(BJ)": 2.2}, "band_edges_from_the_vacuum_eV": {"r²SCAN+rVV10": {"highest_filled": -5.36, "lowest_empty": -3.63}, "HSE06-D3(BJ)": {"highest_filled": -5.62, "lowest_empty": -3.42}}, "dipole_e_Å": -1.05}, {"state": "the leaving gas", "is": "a molecule of CHF₃", "lengths_Å": {"C121–H109": 1.09}, "stiff_vibrations_per_cm": [1366, 1369, 3109], "bonded_neighbours_Å": {"H109": "C121 1.09", "C121": "H109 1.09, F123 1.34, F124 1.34, F122 1.34"}, "bader_charges_e": {"H109": 0.14, "C121": 1.86}, "homo_lumo_gap_eV": {"r²SCAN+rVV10": 9.81, "HSE06-D3(BJ)": 10.63}}]}, "structures": {"about": "Positions in Å of the reacting groups and the atoms that hold them, with the vacuum along +z. The minima and saddles are r²SCAN+rVV10's. The slab is periodic in its plane, so two bonded atoms may be printed a cell apart.", "the path's start": "C73 -0.89 4.61 14.65; C82 -3.55 3.07 14.65; C83 -3.55 6.15 14.65; Si85 -2.66 4.61 15.26; H109 -2.66 4.61 16.75; C121 -2.70 5.25 19.35; F122 -3.95 5.66 19.40; F123 -2.45 4.36 20.29; F124 -1.86 6.28 19.43", "the saddle": "C73 -0.88 4.61 14.65; C82 -3.55 3.07 14.65; C83 -3.55 6.15 14.65; Si85 -2.66 4.61 15.25; H109 -2.66 4.59 16.84; C121 -2.64 4.56 18.51; F122 -3.87 4.78 18.96; F123 -2.19 3.38 18.95; F124 -1.83 5.53 18.92", "the path's end": "C73 -0.88 4.61 14.65; C82 -3.55 3.07 14.65; C83 -3.55 6.16 14.65; Si85 -2.66 4.61 15.23; H109 -2.64 4.61 18.08; C121 -2.63 4.61 19.17; F122 -3.87 4.79 19.65; F123 -2.16 3.45 19.65; F124 -1.86 5.60 19.64"}, "notes_on_the_results": {"doubts": ["It ends on a hexagonally stacked bilayer, which is one of this polytype's two sorts of terrace."]}, "run_times": ["search for the step's paths with the learned potential PET-MAD and D3(BJ) (124 atoms): 1,122 s on 16 vCPUs (AMD EPYC).", "starts for a second search with the learned potential PET-MAD and D3(BJ) (124 atoms): 180 s on 8 vCPUs (AMD EPYC).", "searches for saddles and their ends with a learned potential, and not DFT (124 atoms): 14 s on one shared H100.", "single points on a second search's paths with the learned potential PET-MAD and D3(BJ) (124 atoms): 58 s on 4 vCPUs (AMD EPYC).", "search for the lowest product with the learned potential PET-MAD and D3(BJ) (124 atoms): 134 s on 16 vCPUs (Intel Xeon).", "first guesses at the step's saddles with the learned potential PET-MAD and D3(BJ) (124 atoms): 292 s on 16 vCPUs (AMD EPYC).", "relaxations with a learned potential, and not DFT (119 atoms): 5 s on one shared H100.", "checks of the proposed structures with the learned potential PET-MAD and D3(BJ) (124 atoms): 46 s on 8 vCPUs (AMD EPYC).", "single points of a molecule or a capped cluster in HSE06-D3(BJ), ωB97M-V, r²SCAN+rVV10, in a triple-zeta basis, in PySCF, 7 runs (4 to 18 atoms): 33 to 331 s each on 8 vCPUs (AMD EPYC).", "CCSD(T) of a molecule or a capped cluster in a triple-zeta basis, with MP2 in a quadruple-zeta one, in PySCF, 3 runs (4 to 14 atoms): 28 to 70 s each on 8 vCPUs (AMD EPYC).", "CCSD(T) of a molecule or a capped cluster in a triple-zeta basis, with MP2 in a quadruple-zeta one, in PySCF, 4 runs (13 to 18 atoms): 133 to 3,204 s each on 16 vCPUs (Intel Xeon)."]}